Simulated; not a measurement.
{"formula": "Ac3Ga2CrO9", "space_group": "P-3m1", "property": "effective masses", "method": {"name": "r²SCAN+U without spin–orbit coupling or phonons, as the bare bands' conductivity masses, averaged over each edge's carriers at 300 K", "program": "The DFT code and BoltzTraP2 26.3.1"}, "notes": ["A carrier's mass is the harmonic mean over directions.", "The distance to the next band is the least at one k-point, among the states within 0.1 eV of the edge.", "The masses are averaged over magnetic domains.", "The moments are held in their order, which a real crystal may have lost at 300 K. Another order, even of nearly the same energy, can halve or double a heavy mass.", "These masses can depend strongly on the U, and with the same U two codes differed by a quarter in one of our tests. Real carriers in such a crystal may hop as small polarons, which are left out.", "The remaining notes are on the crystal's structure and ground state.", "In our tests on oxides, the gap in r²SCAN with a U missed measured ones by 0.5 eV on average, and was about as often too wide as too narrow.", "r²SCAN+U can choose the wrong magnetic order, or give one to a crystal that really has none."], "caution": "Some of these results are doubtful; see the notes after them.", "values": {"electron_mass_mₑ": 0.99, "electron_masses_by_direction_mₑ": {"in the ab plane": 0.98, "along c": 1.0}, "electron_density_of_states_mass_mₑ": 1.0, "effective_density_of_conduction_states_at_300_K_per_cm3": 2.5e+19, "distance_to_the_next_conduction_band_of_its_spin_eV": 0.33, "hole_mass_mₑ": 4.7, "hole_density_of_states_mass_mₑ": 5.6, "effective_density_of_valence_states_at_300_K_per_cm3": 3.3e+20, "distance_to_the_next_valence_band_of_its_spin_eV": 0.03}, "structure": {"cell": {"a": 5.577, "c": 6.83}, "sites": [["Ga", "2d", "1/3", "2/3", 0.3338], ["Cr", "1a", 0, 0, 0], ["Ac", "1b", 0, 0, 0.5], ["Ac", "2d", "1/3", "2/3", 0.8342], ["O", "3f", 0.5, 0, 0.5], ["O", "6i", 0.1671, 0.8329, 0.1671]], "relaxed_in": "r²SCAN+U (U = 1 eV on Cr)", "starting_structure": "a calculated one from the Alexandria database"}, "ground_state": {"method": "r²SCAN+U", "program": "dft", "energy_above_hull_meV_per_atom": 2, "magnetic_order": "antiferromagnetic"}, "notes_on_the_results": {"notes": ["The magnetic cell is twice as large as the crystal's primitive cell. That folds the bands, so the next band can be the same one, brought from another wavevector."], "on_the_method": {"known_error": "We have no test on magnets or on bands as narrow as its holes', whose masses depend strongly on the functional and the U, and whose real carriers often hop as small polarons."}}, "run_times": {"this_property": ["r²SCAN+U single point with band energies, 5 runs (30 atoms, 144 k-points, spin-polarised): from 1.9 min (bands at 48 k-points) to 7.0 min (bands at 257 k-points) on 16 vCPUs (Intel Xeon), summing to 28 min.", "BoltzTraP2, band interpolation and Boltzmann transport (30 atoms, 12 bands, 556 irreducible k-points): 7 s on 4 vCPUs (AMD EPYC).", "Together these used 7.5 vCPU-hours."]}}